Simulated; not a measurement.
{"film": "amorphous Sc₂O₃", "guest": "Zr", "charge": "+4", "method": "Plane-wave PAW DFT in our DFT code, at Γ, in fixed periodic cells with one added atom of the guest. Many starts were proposed by a learned potential, and r²SCAN found every structure here, with a cutoff of 330 eV, coarse grids and a held total spin. Energies are single points at those structures, with a free spin and the program's search for lower electronic states, in r²SCAN, r²SCAN+rVV10 and PBEsol at 570 eV, and in HSE06 and DD-PBE0 at 510 eV. (The cutoffs are smooth, and the program's warnings quote their upper ends, 10% higher.) Another method may prefer another site, spin or path than r²SCAN's. DD-PBE0 is PBE0 with 1/ε∞ of exact exchange, here 0.23. A full shell with a wide gap was tested for a magnetic state only in r²SCAN. There is no spin–orbit coupling, and no thermal or zero-point term. A cell's highest filled and lowest empty Kohn–Sham levels are given where they lie at the guest, shifted for its images, which can put them outside the gap.", "cells": "The film is modelled by 6 periodic cells, with no surface, which were chosen from 11 for a low energy and a wide gap. First the learned potential PET-MAD-S 1.6 quenched them from the melt at a median rate of about 300 K/ps, with springs to keep hot anions from pairing. r²SCAN, in an earlier build of our DFT code, then aged each by keeping whichever of over 100 local disturbances lowered it, and r²SCAN+rVV10 relaxed it to zero stress. This record uses 2 of them.", "check_against_measurements": "This film and charge haven't been checked. In the method's main check, which it missed, singly charged ions' barriers in SiO₂ and As₂Se₃ were about a quarter too low. Six looser comparisons were from 56% too low to 31% too high, and four disputed or doubtful measurements were missed by factors of 2 to 9.", "known_errors": "Cells' barriers scatter by a median 21% of their mean. A missed chain leaves a barrier too high, and a missed site too low. Searched twice as hard from another seed, 11 barriers under 2.8 eV moved by a mean of 7% (37% at worst). Higher ones are usually too high: 11 moved by a mean of 12% (39% at worst), mostly downwards. The RPA, at r²SCAN's structures, differed from 113 full shells' barriers by a mean of 4%, and VASP's r²SCAN from 14 barriers by 1%. In cells four times as large, 9 barriers at charge +1 moved by a mean of 1.4%, and 3 other saddles weren't found again. Real films have rarer and deeper traps, and other defects, than a few small cells do.", "film_alone": {"atoms_in_a_cell": {"O": 63, "Sc": 42}, "density_g_per_cm3": 3.88, "r²SCAN_permittivity_at_Γ_as_a_median_of_three_cells": {"static": 20.17, "optical": 4.29}, "gap_at_Γ_eV": {"r²SCAN": 4.35, "r²SCAN+rVV10": 4.34, "PBEsol": 3.83, "HSE06": 5.58, "DD-PBE0": 6.14}}, "definitions": "A cell's barrier is the highest top on the lowest chain of hops found that takes the guest from its lowest site to a site at least 10 Å away, and counts from the lowest site. The search, in r²SCAN, pulled the guest from the low sites in many directions, ran elastic bands between some of them, converged the saddles that mattered, and relaxed to both sides of each. The other methods were run only at the first site and r²SCAN's one or two highest tops, so they can miss their own highest. It's that atom's own barrier, with no field and no other defect. The charge is the whole cell's, and the barrier has no correction for its images. The film's strain energy is that of its atoms as they stand, with the guest taken away, over the untouched film. Its lasting change compares the last site with the first, each emptied and relaxed. Two of the film's atoms count as bonded up to 0.33 Å over their covalent radii's sum, unless both are Si, Ge, B or P and they share two or more N, O or C neighbours. A bond is listed as broken or made only if their distance also changes by over 0.5 Å, and a metal's contacts with metals, Si or Ge aren't listed.", "this_charge's_mean_energy_over_the_stablest_at_mid-gap_eV": {"r²SCAN": 0.0, "HSE06": 0.0}, "methods_spread_percent_of_r²SCAN's": 10, "methods_agree_on_the_cells'_order": true, "rates": {"about": "log₁₀ of the rate a second of such a move, from each method's mean barrier, with an assumed prefactor of 10¹³ a second, no field, and the film and the charge unchanged. An error of 0.2 eV is 1.5 powers of ten at 400 °C.", "100 °C": {"r²SCAN": -68.2, "r²SCAN+rVV10": -68.6, "PBEsol": -60.1, "HSE06": -68.3, "DD-PBE0": -68.2, "r²SCAN's_slowest_and_fastest_cells": [-71.8, -64.5]}, "400 °C": {"r²SCAN": -32.0, "r²SCAN+rVV10": -32.2, "PBEsol": -27.5, "HSE06": -32.1, "DD-PBE0": -32.0, "r²SCAN's_slowest_and_fastest_cells": [-34.0, -29.9]}}, "by_cell": {"cell 2": {"search": "10 paths that a learned potential proposed, 171 pulls and 15 bands met 189 sites and 43 converged saddles, in 13,499 force calls, of which the last 5,579 gained little or nothing.", "barrier_eV": {"r²SCAN+rVV10": 6.33, "PBEsol": 5.61, "HSE06": 6.17, "DD-PBE0": 6.18}, "r²SCAN": {"lowest_site": {"film's_bonds_changed": {"broken": {"Sc–O": 32}, "made": {"Sc–O": 34}}, "neighbours_Å": "O 1.98, O 2.07, O 2.17, O 2.20, O 2.20, O 2.25, O 2.49", "guest's_Bader_charge_e": 2.64, "cell's_moment_μB": 0, "film's_strain_energy_eV": 8.53, "atoms_within_3.6_Å_of_the_guest_xyz": "O -1.74 -0.91 0.30; O 0.62 -1.24 -1.54; O 0.00 1.32 -1.72; O 2.06 0.77 -0.01; O 0.35 0.14 2.17; O -1.39 1.70 0.51; O 1.19 -2.03 0.82; Sc 2.76 -1.21 -0.34; Sc -3.02 0.69 0.09; Sc 1.97 1.49 2.04; Sc -0.75 3.11 -0.80; Sc 0.35 -0.11 -3.28; Sc 0.19 -2.00 2.70; Sc 2.08 2.05 -1.75; O 0.67 3.18 1.12"}, "highest_top": {"distance_from_the_lowest_site_Å": 3.7, "film's_bonds_changed_since_then": {"broken": {"Sc–O": 36}, "made": {"Sc–O": 26}}, "neighbours_Å": "O 2.06, O 2.10, O 2.10, O 2.11, O 2.12, O 2.19", "guest's_Bader_charge_e": 2.58, "cell's_moment_μB": 0, "film's_strain_energy_eV": 12.78, "atoms_within_3.6_Å_of_the_guest_xyz": "O 0.72 -1.91 -0.24; O 1.37 0.86 -1.33; O -1.12 1.39 -1.11; O 0.99 -0.07 1.86; O -1.42 0.72 1.39; O -1.77 -1.23 -0.37; Sc 0.95 -2.02 1.75; Sc 0.59 2.78 -0.82; Sc -2.46 0.03 -1.85; Sc -2.15 2.40 0.50; Sc -3.11 -0.53 1.24; Sc -0.76 0.44 3.30; O 2.06 2.63 0.77; Sc -0.17 -2.69 -2.19"}, "hops": [{"top_eV": 4.63, "top_is": "the highest point of a pull or a band, as no saddle converged", "neighbours_at_the_top_Å": "O 1.92, O 1.98, O 2.15, O 2.21, O 2.29, O 2.51", "next_site_eV": 0.81, "neighbours_there_Å": "O 1.97, O 2.05, O 2.05, O 2.06, O 2.27, O 2.41", "guest_moves_Å": 3.5, "film's_largest_move_Å": 1.8, "lesser_sites_passed": 4}, {"neighbours_at_the_top_Å": "O 2.06, O 2.10, O 2.10, O 2.11, O 2.12, O 2.19", "next_site_eV": 1.07, "neighbours_there_Å": "O 2.00, O 2.03, O 2.04, O 2.08, O 2.12, O 2.89", "guest_moves_Å": 3.2, "film's_largest_move_Å": 3.0, "lesser_sites_passed": 3}, {"top_eV": 3.78, "next_site_eV": 1.34, "neighbours_there_Å": "O 2.06, O 2.06, O 2.12, O 2.15, O 2.20, O 2.26, O 2.42", "guest_moves_Å": 3.8, "film's_largest_move_Å": 1.9, "lesser_sites_passed": 23}, {"top_eV": 4.57, "neighbours_at_the_top_Å": "O 1.90, O 1.96, O 1.96, O 2.02, O 2.94", "next_site_eV": 1.55, "guest_moves_Å": 2.7, "film's_largest_move_Å": 3.1, "lesser_sites_passed": 1}, {"top_eV": 4.75, "next_site_eV": 1.41, "neighbours_there_Å": "O 2.00, O 2.01, O 2.06, O 2.10, O 2.14, O 2.50", "guest_moves_Å": 3.8, "film's_largest_move_Å": 3.2, "lesser_sites_passed": 3}, {"top_eV": 3.58, "next_site_eV": 1.96, "neighbours_there_Å": "O 2.00, O 2.04, O 2.08, O 2.16, O 2.17, O 2.40", "guest_moves_Å": 3.2, "film's_largest_move_Å": 1.7, "lesser_sites_passed": 2}], "film's_bonds_changed_at_the_end": {"broken": {"Sc–O": 35}, "made": {"Sc–O": 33}}, "lasting_change_in_the_film_eV": 0.64}}}, "doubts": ["Some of these results are doubtful; see the notes after them."], "notes_on_the_results": {"doubts": ["In the single step over the highest top in cell 1, one of the film's atoms moves 2.5 Å, and the guest only 0.3 Å. That may be what frees the guest, or a lower chain may avoid it."]}, "run_times": ["further relaxations at one charge, in r²SCAN at the searches' cutoff, in our DFT code, 2 runs (106 atoms): 58 to 73 s each on one H100.", "a stretch of the search for hops, in r²SCAN at the searches' cutoff, in our DFT code, 4 runs (106 atoms): 366 to 696 s each on one H100.", "searches for saddles and their ends with a learned potential, and not DFT, 4 runs (106 atoms): 688 to 819 s each on one shared H100.", "saddles from proposed paths, in r²SCAN at the searches' cutoff, in our DFT code, 2 runs (106 atoms): 156 to 264 s each on one H100.", "single points in r²SCAN, with the search for lower states, in our DFT code, 8 runs (105 to 106 atoms): 201 to 558 s each on 8 vCPUs (AMD EPYC 9755).", "single points in r²SCAN, then r²SCAN+rVV10, then PBEsol, with the search for lower states, in our DFT code, 4 runs (106 atoms): 134 to 196 s each on 8 vCPUs (AMD EPYC 9755).", "single points in HSE06, then DD-PBE0, with the search for lower states, in our DFT code, 4 runs (106 atoms): 15 to 21 s each on one H100.", "relaxations of the film with the guest taken out, in r²SCAN at the searches' cutoff, in our DFT code, 2 runs (105 atoms): 833 to 923 s each on 4 vCPUs (AMD EPYC 9755).", "bands that could complete a lower chain, in r²SCAN at the searches' cutoff, in our DFT code (106 atoms): 52 s on one H100."]}